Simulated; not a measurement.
{"series": "Ti(CH3NCH2)(N(CH3)2)*, on the clean faces of conductors", "what_changes": "the face", "about": "These values are gathered from the members' own records, and the series may have further members that aren't given here. A pair of members is compared in the methods that have both. The methods disagree on it if two put it in opposite orders, each by more than any stated margin, and it's otherwise too close to tell if one is within that margin. Signs are counted likewise. A percentage is null where the mean size is within the margin. Agreement between methods doesn't show that they're right.", "quantities": [{"quantity": "the energy of Ti(solid) + 4 CH4(g) + 2 NH3(g) → Ti(CH3NCH2)(N(CH3)2)* + 5.5 H2(g), in eV", "methods_and_checks": ["Plane-wave PAW DFT. rev-vdW-DF2 made the structures and vibrations, from starts that learned potentials proposed, and r²SCAN+rVV10, optB88-vdW and RPBE are single points on those structures. optB88-vdW is close kin to rev-vdW-DF2, so their agreement shows little, and RPBE has no dispersion, so it binds large fragments too weakly. A star marks what is adsorbed. Each fragment is alone in its cell on a clean face, where a film that grows is crowded and rough. Energies are electronic, with no zero-point energy unless they say so. Against 9 binding energies of H, O and small molecules on Ru, Rh and Ir, derived from measurements, the mean absolute error was 0.33 eV (29% of the mean size) in rev-vdW-DF2, 0.49 (43%) in r²SCAN+rVV10, 0.33 (29%) in optB88-vdW and 0.29 (25%) in RPBE. In rev-vdW-DF2, all of them were too strong. RPBE's error is mostly that of NH₃ and two alkanes, which it binds too weakly or not at all. In rev-vdW-DF2, 7 differences between them of over 0.2 eV (0.61 on average) were 25% off, and 100% had the right sign. So rev-vdW-DF2 missed our pass mark (0.2 eV and 25%, with differences under 50% off and 85% right in sign). Trends between faces are barely tested. No measured case had a halogen, a precursor or a large ligand, or was on Mo or a compound. In all 26 whole reactions that were checked against tabulated enthalpies (of metal halides, carbonyls and RuO₄), all four methods put the way from the gaseous precursor to the film too far uphill, by a mean 1.6 to 1.9 eV a molecule (47% to 57% of the mean size). Their spread doesn't show this error, and how it's shared among the steps is unknown."], "members": [{"member": "Al₃Ti(110)", "note": "It has a moment in r²SCAN+rVV10 that differs from rev-vdW-DF2's by over 2 μB, so that energy may include the slab's own magnetism. It had the program's warning on its electronic state: unconfirmed state.", "rev-vdW-DF2": 1.62, "r²SCAN+rVV10": 1.82, "optB88-vdW": 1.45, "RPBE": 3.59}, {"member": "C49-TiSi₂(021)", "rev-vdW-DF2": 1.29, "r²SCAN+rVV10": 1.55, "optB88-vdW": 1.18, "RPBE": 3.37}, {"member": "C54-TiSi₂(111)", "rev-vdW-DF2": 1.84, "r²SCAN+rVV10": 2.27, "optB88-vdW": 1.74, "RPBE": 3.91}, {"member": "C54-TiSi₂(131)", "rev-vdW-DF2": 0.3, "r²SCAN+rVV10": 0.55, "optB88-vdW": 0.08, "RPBE": 2.46}, {"member": "TiN(100)", "rev-vdW-DF2": 2.15, "r²SCAN+rVV10": 2.25, "optB88-vdW": 1.82, "RPBE": 4.56}, {"member": "TiSi(210)", "rev-vdW-DF2": 1.66, "r²SCAN+rVV10": 2.03, "optB88-vdW": 1.48, "RPBE": 3.89}, {"member": "Ti₅Si₃(0001)", "note": "It has no spin in r²SCAN+rVV10, which would make the slab a stronger magnet. Its energy includes rev-vdW-DF2's change with spin less the clean slab's, of -0.04 eV. It had the program's warning on its electronic state: unconfirmed state.", "rev-vdW-DF2": 0.12, "r²SCAN+rVV10": 0.44, "optB88-vdW": 0.02, "RPBE": 2.56}, {"member": "γ-TiAl(110)", "rev-vdW-DF2": 1.38, "r²SCAN+rVV10": 1.67, "optB88-vdW": 1.21, "RPBE": 3.32}], "agreement": {"margin": 0.05, "all methods but RPBE": {"on_each_member's_sign": {"agree": 7, "disagree": 0, "too_close_to_tell": 1}, "on_each_pair's_order": {"agree": 25, "disagree": 0, "too_close_to_tell": 3}}, "all methods": {"on_each_member's_sign": {"agree": 7, "disagree": 0, "too_close_to_tell": 1}, "on_each_pair's_order": {"agree": 23, "disagree": 1, "too_close_to_tell": 4}}, "r²SCAN+rVV10 against rev-vdW-DF2": {"on_each_member's_sign": {"agree": 8, "disagree": 0}, "on_each_pair's_order": {"agree": 26, "disagree": 0, "too_close_to_tell": 2}, "mean_difference": 0.277, "mean_absolute_difference_as_percent_of_the_mean_size": 21.4, "mean_absolute_difference_in_changes_between_members_as_percent_of_their_mean_size": 14.6}, "optB88-vdW against rev-vdW-DF2": {"on_each_member's_sign": {"agree": 7, "disagree": 0, "too_close_to_tell": 1}, "on_each_pair's_order": {"agree": 26, "disagree": 0, "too_close_to_tell": 2}, "mean_difference": -0.173, "mean_absolute_difference_as_percent_of_the_mean_size": 13.3, "mean_absolute_difference_in_changes_between_members_as_percent_of_their_mean_size": 10.4}, "RPBE against rev-vdW-DF2": {"on_each_member's_sign": {"agree": 8, "disagree": 0}, "on_each_pair's_order": {"agree": 24, "disagree": 1, "too_close_to_tell": 3}, "mean_difference": 2.16, "mean_absolute_difference_as_percent_of_the_mean_size": 167.0, "mean_absolute_difference_in_changes_between_members_as_percent_of_their_mean_size": 26.9}}}]}